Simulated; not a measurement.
{"formula": "ThCo2As2", "space_group": "P4/nmm", "property": "altermagnetism and spin splitting", "method": {"name": "r²SCAN", "program": "dft", "known_error": "Its classing of a given order agreed with a second analysis for all 137 antiferromagnets in our tests, so it is as sure as the calculated order and structure."}, "notes": ["These values belong to the calculated collinear order, which may well not be the real one, and another order would have others.", "The values leave out spin–orbit coupling.", "The remaining notes are on the crystal's structure and ground state.", "r²SCAN puts the magnetic metals Cr, Fe and Co too low in energy beside many of their compounds, so one that has been made can seem unstable, most of all where that element is among its competing phases.", "r²SCAN can give a metal moments that are too large, or that the real one lacks, and can choose the wrong order."], "caution": "The crystal's structure or ground state is in some doubt; see the notes after the results.", "structure": {"origin_choice": 2, "cell": {"a": 4.19, "c": 9.242}, "sites": [["Th", "2c", 0.25, 0.25, 0.2444], ["Co", "2a", 0.75, 0.25, 0], ["Co", "2c", 0.25, 0.25, 0.6113], ["As", "2b", 0.75, 0.25, 0.5], ["As", "2c", 0.25, 0.25, 0.8683]], "relaxed_in": "r²SCAN", "starting_structure": "a calculated one from the Materials Project"}, "values": {"is_altermagnet": false, "largest_spin_moment_within_a_sphere_μB": 1.02}, "ground_state": {"method": "r²SCAN", "program": "dft", "energy_above_hull_meV_per_atom": 9, "magnetic_order": "antiferromagnetic", "kind_of_order_is_decided_in_this_method": false}, "notes_on_the_results": {"notes": ["In the calculated order, spins are parallel out to 8.89 Å, and opposed in all of the Co1–Co1 pairs at 9.24 Å and in none at 9.37 Å. An element's sites are numbered as they come in the structure. The real crystal's pattern can be another.", "It isn't an altermagnet, since a translation takes one spin's atoms to the other's, which makes the two spins' bands the same at every k-point. None of the orders that were searched is one.", "The remaining notes are on the crystal's structure and ground state.", "Learned potentials relaxed some other structures of this formula and put them higher, and DFT didn't calculate them, so one may still be lower.", "The magnetic order is undecided, since the lowest states are too close to rank with confidence."]}}